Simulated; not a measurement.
{"formula": "Rh3Cu", "space_group": "C2/m", "property": "orbital make-up of the electronic states", "method": {"name": "r²SCAN, with Löwdin's projections of the states", "program": "our DFT code", "known_error": "In our tests on 61 crystals, our DFT code and VASP agreed within 0.05 eV on a centre and 1 point on a share nine times in ten, but another choice of orbitals often changes a share by 10 to 60% of itself, and typically moves a centre by 0.1 eV, or by 0.3 for an early metal's d and 0.7 for a metal's p."}, "notes": ["Our DFT code projects the states on free atoms' orbitals, made orthogonal by Löwdin's method, and our own script averages over energy, so counts and shares are approximate.", "A shell's centre is the mean energy of the middle 80% of its filled states, over all its element's atoms, and its marks are the means around their 10% and 90% points. Its count includes its share of the bonds, so a formally empty shell has one too.", "Energies are from the Fermi level, and states are counted down to −12 eV. A shell may have gaps between its marks, so its centre is a mean and needn't be a level. Weight in a distant band can pull a mark far out, and the centre too.", "Densities of states are of both spins, and are converged to about 5%, except beside narrow peaks and in dips. Those at the Fermi level are averaged over about 0.1 eV, so beside a steep edge they take in its tail.", "The rest of the states lies in shells that aren't named, such as most elements' outer s, or in no orbital, as between the atoms. Most metals' empty p shells aren't projected on, so their neighbours' counts and shares take in part of that weight."], "structure": {"cell": {"a": 8.777, "b": 2.684, "c": 4.583, "beta": 100.43}, "sites": [["Rh", "2a", 0, 0, 0], ["Rh", "4i", 0.2511, 0, 0.7483], ["Cu", "2d", 0, 0.5, 0.5]], "relaxed_in": "r²SCAN", "starting_structure": "a calculated one from the Alexandria database"}, "values": {"filled_shells": {"Rh 4d": {"electrons_per_atom": 8.2, "centre_eV": -2.94, "lower_mark_eV": -5.3, "upper_mark_eV": -0.6}, "Cu 3d": {"electrons_per_atom": 9.7, "centre_eV": -2.65, "lower_mark_eV": -4.3, "upper_mark_eV": -1.1}}, "states_at_the_fermi_level_per_eV_per_atom": 0.92, "mean_states_per_eV_per_atom_in_ranges_from_the_fermi_level": {"−1.5 to 0 eV": 1.41, "−0.3 to 0 eV": 1.16, "0 to 0.3 eV": 1.1, "0 to 1.5 eV": 0.78}, "shares_at_the_fermi_level_percent": {"Rh 4d": 83, "Cu 3d": 10, "the rest": 7}, "states_at_the_fermi_level_per_eV_per_atom_of_its_element": {"Rh 4d": 1.02, "Cu 3d": 0.36}}, "ground_state": {"method": "r²SCAN", "program": "our DFT code", "energy_above_hull_meV_per_atom": 36, "magnetic_order": "none"}, "notes_on_the_results": {"notes": ["Within 1.5 eV of the Fermi level the density of states, per eV and atom and averaged over about 0.1 eV, is highest (1.72) at −1.30 eV. Within 1.5 eV of the Fermi level it is lowest (0.27) at the upper end of that range."]}, "run_times": {"this_property": ["Our DFT code, r²SCAN single point with density of states (4 atoms, 1,568 k-points, 9,375-point k-mesh for the density of states): 22 s on 16 vCPUs (Intel Xeon)."]}}